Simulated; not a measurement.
{"formula": "AgGaS2", "space_group": "Pna2_1", "property": "point defect", "of": {"defect": "S vacancy", "site": ["S", "4a", 0.1001, 0.1404, 0.6097]}, "method": {"name": "HSE06 supercell at one k-point, with the atoms held where r²SCAN left them after a search in PBEsol, and corrected for its size", "program": "VASP 6.6.1, with our DFT code for the band gap and the permittivities, and pydefect 0.10.1 for the correction", "known_error": "Seven anion vacancies' levels were 0.5 eV from measured ones on average."}, "notes": ["VASP then ran HSE06 on six of the defect's structures and on the perfect cell, with the atoms held. Those are the states that were stable in r²SCAN or might become so, and the hybrid hasn't tested any other charge. The valence-band top is the perfect cell's highest level, moved by r²SCAN's step from its k-point to the true top, and the gap of 2.4 eV is HSE06's by our DFT code.", "Only the nearest neighbours are listed, so longer bonds may be left out.", "The remaining notes are on the crystal's structure and ground state.", "r²SCAN puts Cu's and Ag's filled d levels too high, so such a compound's gap is typically 0.6 to 1.1 eV too narrow, and can close."], "caution": "Some of these results are doubtful; see the notes after them.", "structure": {"cell": {"a": 6.631, "b": 8.043, "c": 6.478}, "sites": [["Ag", "4a", 0.0856, 0.1263, 0], ["Ga", "4a", 0.0689, 0.6261, 0.008], ["S", "4a", 0.0589, 0.6083, 0.6545], ["S", "4a", 0.1001, 0.1404, 0.6097]], "relaxed_in": "r²SCAN", "starting_structure": "a guess, made by putting other elements into another crystal's structure, and relaxing or resizing it with learned potentials"}, "values": {"host_band_gap_eV": 2.38, "stable_charges": [2, 0, -1, -2], "transition_levels": [{"charges": "+2/0", "above_valence_band_eV": 0.96, "below_conduction_band_eV": 1.42}, {"charges": "0/-1", "above_valence_band_eV": 2.04, "below_conduction_band_eV": 0.35}, {"charges": "-1/-2", "above_valence_band_eV": 2.36, "below_conduction_band_eV": 0.02}]}, "ground_state": {"method": "r²SCAN", "program": "our DFT code", "energy_above_hull_meV_per_atom": 0, "magnetic_order": "none"}, "notes_on_the_results": {"notes": ["Charges from +2 to −2 were calculated, in a supercell of 64 atoms whose images lie 12.3 Å apart. There, at one mean-value k-point, away from Γ, VASP relaxed 14 defect structures with PBEsol, and then, with r²SCAN, the best at each charge that the defect held. A relaxation stops, often at its first step in the second functional, once it is predicted to gain under 4 meV more in the first or 8 meV in the second, and that gain is counted. One that runs out of steps may have up to 50 meV left. The size correction (after Kumagai and Oba) uses a static permittivity of 8.7 to 9.1 by axis. Of two sites it is on the one that is lowest at a charge of +2, by 0.43 eV in PBEsol. Its other charges were started only there, and on another site its levels may differ.", "As the Fermi level rises through the gap, the defect's charge goes from +2 to 0, then −1, then −2. (+2/0) lies 0.96 eV above the valence-band top and 1.42 eV below the conduction-band bottom. It takes more than one electron at once (negative U), and there the charge +1 lies 0.73 eV higher. (0/−1) lies 2.04 eV above the valence-band top and 0.35 eV below the conduction-band bottom. (−1/−2) lies 2.36 eV above the valence-band top and 0.02 eV below the conduction-band bottom.", "Counting from the valence-band top, the study from r²SCAN's energies, in the same gap, has (+2/0) at 0.92 eV; (0/−1) at 1.78 eV; (−1/−2) at 2.33 eV.", "At a charge of +2, its 2 nearest Ga (at first 2.29 Å away) move about 0.85 Å outwards, and its 2 nearest Ag (at first 2.53 to 2.57 Å away) move about 0.75 Å outwards. At a charge of 0, its 2 nearest Ga (at first 2.29 Å away) move about 0.45 Å inwards, and its 2 nearest Ag (at first 2.53 to 2.57 Å away) move about 0.7 Å outwards. At a charge of −1, with one unpaired electron and 42% of the atoms' spin on two Ga, one Ag atom nearby moves 1.3 Å towards the site, and then has 2 Ga at 2.63 to 2.75 Å, 2 Ag at 2.73 to 3.38 Å and 2 S at 2.76 to 2.87 Å, while one other Ag atom moves 0.8 Å towards the site. At a charge of −2, one Ag atom nearby moves 1.3 Å towards the site, and then has 2 Ga at 2.53 to 2.75 Å, 2 S at 2.70 to 2.91 Å and 1 Ag at 2.75 Å, while one other Ag atom moves 0.8 Å towards the site.", "That near the conduction-band bottom, and at so high a charge, (−1/−2) may not lie in the gap at all, given the error of the correction for the cell's size.", "Another form of this crystal is 3 meV per atom lower, so this one may be unstable to a distortion that this supercell can't hold."]}, "run_times": {"this_property": ["Our DFT code, r²SCAN single point (16 atoms, 36 k-points): 17 s on 4 vCPUs (AMD EPYC).", "Our DFT code, HSE06 single point with band energies (16 atoms, 36 k-points, bands at 1 k-point): 1.8 min on 16 vCPUs (AMD EPYC).", "Our DFT code, r²SCAN single point with band energies (16 atoms, 64 k-points, bands at 4 k-points): 21 s on 4 vCPUs (AMD EPYC).", "Our DFT code, r²SCAN DFPT Γ-point phonons, permittivity and Born charges with their ground state (16 atoms, 48 k-points, further k-points of its own for the field's response): 1.9 min on 16 vCPUs (AMD EPYC).", "pydefect, finite-size charge corrections, 24 runs: 2 s each on 4 vCPUs (Intel Xeon), summing to 48 s.", "Its runs, timed or not, include those on the perfect crystal, and the semilocal search for the defect's structures."]}}